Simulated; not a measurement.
{"formula": "ZrCr2", "space_group": "Cmcm", "property": "phonon-limited electrical resistivity", "method": {"name": "An attempt at harmonic phonons and their coupling to the electrons by linear response in r²SCAN, without spin–orbit coupling, and then at the Boltzmann equation, whose result our own script scales to the converged plasma energy", "program": "dft", "known_error": "In our tests it gave 0.35 to 1.6 times the measured resistivities of 37 compounds, and typically 0.85 times."}, "notes": ["The remaining notes are on the crystal's structure and ground state.", "A real form can lie above another if it is made at high pressure or temperature. DFT can also misrank two forms, as r²SCAN puts rutile above anatase, and hcp Co above bcc.", "r²SCAN puts the magnetic metals Cr, Fe and Co too low in energy beside many of their compounds, so one that has been made can seem unstable, most of all where that element is among its competing phases.", "r²SCAN can give a metal moments that are too large, or that the real one lacks, and can choose the wrong order.", "r²SCAN's large moments on Cr made several metals' volumes over 5% too large in our tests."], "caution": "Some of these results are doubtful; see the notes after them.", "structure": {"cell": {"a": 5.4, "b": 8.618, "c": 8.578}, "sites": [["Zr", "8f", 0, 0.3322, 0.0627], ["Cr", "4a", 0, 0, 0], ["Cr", "4c", 0, 0.8193, 0.25], ["Cr", "8g", 0.2493, 0.077, 0.25]], "relaxed_in": "r²SCAN", "starting_structure": "a measured one from the Crystallography Open Database"}, "values": {"resistivity_300K_microohm_cm": null}, "ground_state": {"method": "r²SCAN", "program": "dft", "energy_above_hull_meV_per_atom": 135, "magnetic_order": "ferrimagnetic"}, "notes_on_the_results": {"notes": ["No value is given. The ground state has moments, which a run in PBEsol didn't keep, and this calculation is of the crystal without them.", "The run's numbers follow all the same. They may be far off.", "The DFT code relaxed the crystal again in r²SCAN, where its volume is 9.9% smaller, its cell's proportions change by 9%, its atoms move by up to 0.12 Å and its space group becomes P6_3/mmc. Linear response gave its harmonic phonons and their coupling to the electrons, on a mesh that stands for a supercell 15 Å wide. The electrons' smearing of 0.4 eV, with which the phonons were calculated, can hide a weak charge-density wave. For the sums over the Fermi surface, the phonons and their coupling were interpolated onto a much denser mesh.", "By the Boltzmann equation, phonons give a perfect crystal 31.1 μΩ cm at 300 K, as the inverse of its mean conductivity. It is 29.9 in the plane of a and b, and 34.0 along c.", "Carriers, in r²SCAN: a plasma energy of 3.40 eV, 0.61 states per eV per atom at the Fermi level, and a root mean square speed of 0.33 × 10⁶ m/s. The plasma energy is a root mean square over directions. It is 3.37 in the plane of a and b, and 3.47 along c. The density of states is averaged over much less than 0.1 eV, and a mean over that range differs from it.", "Scattering: λ = 0.32, and λ_tr = 0.33 with each collision counted by how much it turns the current. Half of λ_tr comes from phonons under 23.7 meV. The lifetime, by Drude's formula, is 13.6 fs.", "In μΩ cm, the resistivity is 1207 λ_tr over the square of the plasma energy in eV, times 0.93 for how fully 300 K excites the phonons, and times 0.98 for the rest: the current favours the states that scatter least, and the bands change within kT of the Fermi level. With only the temperature and the phonons' excitation changed, as in Ziman's formula, it rises by 0.382% per K at 300 K, and falls to 3.57 μΩ cm at 77 K, where that formula errs high. Half of the resistivity at 77 K comes from phonons under 19.1 meV.", "The mean free path, weighted by the current, is 5.41 nm. A square wire 8 nm wide along c, the best of three directions at right angles, would have 41.3 μΩ cm, if its walls scatter every electron diffusely. Wires in other directions may differ: in our two tests on cubic metals, they gave up to 7% more in NiAl, and about twice as much in ReO₃.", "By Drude's formula, the resistivity is scaled from the plasma energy on the Fermi surface's mesh to the converged one. The mean free path isn't scaled, and its change with the mesh isn't given. With an eighth of the points on the mesh for the Fermi surface, the resistivity comes out within 1%, and the wire's differs by under 1%. The full mesh's density of states is within 3% of the converged one. The phonons' own mesh wasn't refined. At q = (0.5, 0, 0) and q = (0.5, 0, 0.5) in the reciprocal axes of the cell that it relaxes to, in another space group, where a distortion would double the primitive cell, the phonons are merely interpolated, so an instability there could be missed.", "The remaining notes are on the crystal's structure and ground state.", "Its volume ends 7% larger than in the measured structure from which it began, which is beyond the usual error.", "The crystal's relaxation began in space group P6_3/mmc with 12 atoms in the primitive cell, and didn't keep that symmetry.", "Another structure of this formula, one from the Materials Project in space group I4_1/amd, lies 16 meV per atom below the crystal.", "A non-collinear magnetic order, of which none was calculated, is likely to be lower."]}, "run_times": {"this_property": ["r²SCAN single point (12 atoms, 48 k-points): 7 s on 4 vCPUs (AMD EPYC).", "r²SCAN relaxation, 3 runs (12 atoms): from 10 s (240 k-points, 4 steps) to 16 s (480 k-points, 4 steps) on 16 vCPUs (AMD EPYC), summing to 40 s.", "r²SCAN DFPT electron–phonon coupling with its ground state, Boltzmann resistivity and Eliashberg equations (12 atoms, 144 k-points, 18-point q-mesh, 3,888-point fine k- and q-mesh): 13 min on 60 vCPUs (Intel Xeon).", "Together these used 14 vCPU-hours."]}}